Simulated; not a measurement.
{"formula": "Cs2VI6", "space_group": "R-3m", "property": "relaxed structure and formation energy", "method": {"name": "r²SCAN+U+rVV10 (U = 1 eV on V)", "program": "dft", "known_error": "On oxides and halides with a U in our tests, it missed measured formation enthalpies by 0.03 eV per atom and volumes by 2% on average. Its competing phases and elements may have used any of our builds. Put on one zero, their energies agreed within 0.13 meV per atom in nine of ten, but about one magnetic run in fifty ended in another state."}, "notes": ["A learned potential took the relaxation's first steps, and DFT finished it. No distortion of lower symmetry was looked for, except any that an order of spins or orbitals brings, so the crystal may be unstable against one.", "The values with spin–orbit coupling rest on a further run, with no atom moved and the spins started along c. All the others leave it out.", "The hull is built from a list of measured and predicted phases of these elements, in the same method. Most of those were relaxed by a learned potential and then loosely by DFT, which in a few left the potential's cell as it was.", "The energies of the metals with a U, and of O₂, F₂ and Cl₂, each have a shift that is fitted to measured formation enthalpies.", "The states at the Fermi level are averaged over about 0.1 eV.", "The formation energy is relative to bcc Cs, V's fitted energy and solid I₂.", "r²SCAN+U+rVV10 can choose the wrong magnetic order, or give one to a crystal that really has none.", "With a U, an order of the d orbitals can distort a crystal far more than it really does."], "caution": "Some of these results are doubtful; see the notes after them.", "values": {"formation_energy_eV_per_atom": -1.046, "energy_above_hull_meV_per_atom": 51, "band_gap_eV": 0.0, "states_at_fermi_level_per_eV_per_atom": 1.08, "unenhanced_sommerfeld_coefficient_mJ_per_K2_per_mol_of_atoms": 2.54, "density_g_per_cm3": 4.9, "volume_Å3_per_atom": 40.59, "magnetic_order": "antiferromagnetic", "kind_of_order_is_decided_in_this_method": false, "net_moment_μB_per_formula_unit": 0.0, "formation_energy_with_spin_orbit_eV_per_atom": -1.051, "band_gap_with_spin_orbit_eV": 0.0, "states_at_fermi_level_with_spin_orbit_per_eV_per_atom": 0.87, "dimensions_of_bonding": 3, "is_polar": false, "nearest_neighbours_Å": {"V–I": 2.77, "Cs–I": 4.0}, "neighbours": {"Cs": "12 I (3 at 4.00, 3 at 4.01 and 6 at 4.02 Å) [CsI₁₂ cuboctahedron]", "V": "6 I at 2.77 Å [VI₆ octahedron]", "I": "1 V at 2.77 Å and 4 Cs (1 at 4.00, 1 at 4.01 and 2 at 4.02 Å)"}, "lowest_mixture_of_other_formulas": [{"formula": "Cs3V2I9", "space_group": "P6_3/mmc", "share_of_atoms": 0.778, "formation_energy_eV_per_atom": -1.138, "structure_is_by_analogy": true}, {"formula": "CsI3", "space_group": "Pnma", "share_of_atoms": 0.222, "formation_energy_eV_per_atom": -0.954, "structure_is_from": "the Materials Project"}], "energy_above_that_mixture_meV_per_atom": 51}, "structure": {"cell": {"a": 8.043, "c": 19.563}, "sites": [["Cs", "6c", 0, 0, 0.2493], ["V", "3a", 0, 0, 0], ["I", "18h", 0.163, 0.837, 0.081]], "relaxed_in": "r²SCAN+U+rVV10 (U = 1 eV on V)", "before_relaxation": {"source": "a calculated one, made by putting other elements into a structure from the Materials Project or the Crystallography Open Database and relaxing it with the learned potential PET-OMat", "space_group": "Fm-3m", "cell": {"a": 11.744}, "sites": [["Cs", "8c", 0.25, 0.25, 0.25], ["V", "4a", 0, 0, 0], ["I", "24e", 0.2337, 0, 0]]}}, "notes_on_the_results": {"notes": ["The crystal's structure is within 0.1 Å of space group Fm-3m.", "The crystal's relaxation began in space group Fm-3m with 9 atoms in the primitive cell, and didn't keep that symmetry.", "Another structure of this formula, one built by analogy with a form of Cs₂VCl₆, in space group I4/mmm, lies 1 meV per atom above the crystal, which counts as a tie, and has nearly the same volume.", "The magnetic order is undecided, since the lowest states are too close to rank with confidence.", "Occupations of the d shells' natural orbitals, out of 1 for each spin, with U = 1 eV on V: V, majority 0.99 × 2, 0.37 × 2, 0.13 and minority 0.26, 0.25, 0.08, 0.05 × 2.", "The electrons with a U may settle in several states, and this is the lowest that a search found in this cell. The orbitals with a U have less symmetry than the starting structure, and the atoms were free to follow.", "Spin–orbit coupling's change in the states at the Fermi level is so large that it may come from a sharp peak in the density of states, and is then unreliable.", "The crystal comes out as a metal with its U, which suits insulators: a U favours moments, and an order of charges or orbitals that would open a gap can be missed."]}, "run_times": {"relaxation_and_ground_state": ["r²SCAN+U+rVV10 single point, 5 runs (9 atoms): from 35 s (4×4×4 k-mesh, light settings) to 76 s (3×3×3 k-mesh, spin-polarised) on 4 vCPUs (Intel Xeon), summing to 4.8 min.", "r²SCAN+U+rVV10 single point (9 atoms, 4×4×4 k-mesh, light settings): 33 s on 16 vCPUs (Intel Xeon).", "r²SCAN+U+rVV10 search for the lowest filling of the orbitals, 3 runs (spin-polarised, light settings): from 2.0 min (18 atoms, 4 k-points) to 9.4 min (9 atoms, 2×2×2 k-mesh) on 4 vCPUs (Intel Xeon), summing to 14 min.", "r²SCAN+U+rVV10 relaxation, 5 runs (spin-polarised): from 14 s (9 atoms, 5×5×5 k-mesh, 2 steps) to 96 s (18 atoms, 108 k-points, 2 steps) on 16 vCPUs (Intel Xeon), summing to 3.5 min.", "r²SCAN+U+rVV10 single point, 13 runs (spin-polarised): from 15 s (9 atoms, 3×3×3 k-mesh) to 53 s (18 atoms, 8 k-points, light settings) on 4 vCPUs (Intel Xeon), summing to 7.7 min.", "r²SCAN+U+rVV10 single point, 5 runs (spin-polarised, light settings): from 6 s to 17 s (both of those: 9 atoms, 4×4×4 k-mesh) on 16 vCPUs, summing to 49 s.", "r²SCAN+U+rVV10 single point with band energies (18 atoms, 108 k-points, bands at 120 k-points, spin-polarised): 2.6 min on 16 vCPUs (Intel Xeon).", "r²SCAN+U+rVV10 single point with density of states (18 atoms, 36 k-points, 288-point k-mesh for the density of states, spin-polarised): 90 s on 16 vCPUs (Intel Xeon).", "r²SCAN+U+rVV10+SOC single point with density of states (18 atoms, 36 k-points, 288-point k-mesh for the density of states): 5.1 min on 16 vCPUs (Intel Xeon).", "Together these used 5.6 vCPU-hours."]}}